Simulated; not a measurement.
{"series": "4.88 guests per nm² at the asymmetric 52.2° boundary (3 -4 0)/(2 -11 10) (Σ75) of NiAl (CsCl type)", "what_changes": "the guest", "about": "These values are gathered from the members' own records, and the series may have further members that aren't given here. A pair of members is compared in the methods that have both. The methods disagree on it if two put it in opposite orders, each by more than any stated margin, and it's otherwise too close to tell if one is within that margin. Signs are counted likewise. A percentage is null where the mean size is within the margin. Agreement between methods doesn't show that they're right.", "quantities": [{"quantity": "the added specific resistance at 300 K, in fΩ m²", "methods_and_checks": ["Plane-wave DFT, of one flat boundary in a small repeat, which r²SCAN relaxed from learned potentials' proposals. Clean, it has about 0.72 fΩ m² in r²SCAN. A resistance is from the Landauer transmission, and leaves out the perfect crystals' ballistic one. We found no usable measurement of what a known amount of an impurity adds to a boundary's resistance. On elemental metals' clean boundaries this method missed its lab check, as in earlier studies, since real polycrystals resisted up to several times as much. These energies haven't been compared with measurements."], "agreement": {"margin": 0.01, "all methods": {"on_each_pair's_order": {"agree": 1, "disagree": 0}}, "PBEsol against r²SCAN": {"on_each_pair's_order": {"agree": 1, "disagree": 0}, "mean_difference": -0.017, "mean_absolute_difference_as_percent_of_the_mean_size": 4.1}, "LAK against r²SCAN": {"on_each_pair's_order": {"agree": 1, "disagree": 0}, "mean_difference": 0.0105, "mean_absolute_difference_as_percent_of_the_mean_size": 5.5}}}, {"quantity": "the segregation energy from the bulk, in eV for each guest, which favours the boundary if negative"}]}